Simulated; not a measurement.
{"material": "amorphous SiO₂/largely crystalline HfO₂ with an oxide layer of 75% Sr and 25% Mg", "family": "dipole layers between amorphous silica and largely crystalline hafnia", "design": {"dopant": "Mg", "codopant": "Sr", "share": 75}, "added_cations_1e14_per_cm2": {"Mg": 1.81, "Sr": 5.44}, "method": "Learned potentials made this structure. NEP89 quenched the two films, and PET-MAD relaxed them, and then, with every mass set to 25 u, melted the middle of the stack at 5000 K, held it at 3200 K for 4.5 ps, cooled it to 1400 K in 9 ps and then to 100 K, and relaxed it. r²SCAN at 500 eV (PAW, Γ point, dipole correction) then relaxed it for up to 12 steps, towards 0.12 eV/Å. Atoms tagged 0 stayed where the potentials put them, and those tagged 2 moved as one body. The undoped stacks' and crystalline oxides' values were calculated beforehand in the DFT code, with the same PAW files. A threshold shift is the vacuum step of a blank, which is the same stack with a layer of HfO₂, less this stack's.", "check_against_measurements": "This method missed its check: for six elements, differences between mean shifts were 0.32 V off, where 0.25 was allowed and predicting no change gives 0.44. That supports a large change's direction, and not its size. The other quantities are unchecked. Measured with Sr alone, in other stacks: the most negative of five caps of unknown dose (Kirsch et al., Applied Physics Letters, 2008), whose shifts were 0.25 to 0.6 V in size (Sivasubramani et al., VLSI Symposium 2007).", "limits": "There is no silicon channel, gate metal or fixed charge, and the layer was put at the interface by hand. The potentials have no explicit long-range electrostatics. PET-MAD's energies favour large dipoles more than r²SCAN's do, so it probably exaggerates differences between layers. The slab's free faces can set its gap. The melt's height is fixed by an assumed volume for each oxide, which the added thickness mostly repeats.", "note": "This is one small glass. Its step scatters from glass to glass by 0.6 to 1.2 V, depending on the layer, so only the mean of many is a prediction. A state's shares are as the DFT code divides it among the atoms, and another division would give other shares.", "zero_of_the_shifts": "The blank only adds HfO₂ to HfO₂, which should shift nothing, yet its vacuum step lies 0.26 ± 0.05 V from that of the stack with no layer, for an unknown cause. So the zero of these shifts is unsure by about that much, and those from the blank were mostly more negative than the measured ones.", "threshold_shift_of_all_cells_V": {"mean": -1.016, "standard_error": 0.078, "cells": 127, "mean_from_the_stack_with_no_layer": -0.744}, "r2SCAN": {"vacuum_step_hafnia_less_silica_eV": -0.033, "slab_gap_eV": 3.787, "highest_filled_state_shares": {"O": 0.95, "Si": 0.0, "Hf": 0.05, "Sr": 0.0, "Mg": 0.0}, "lowest_empty_state_shares": {"O": 0.63, "Si": 0.21, "Hf": 0.05, "Sr": 0.04, "Mg": 0.07}, "threshold_shift_V": -1.89, "largest_force_left_eV_per_angstrom": 0.092, "dopants": {"Mg": {"effective_coordination_number": 3.77, "oxygen_bond_angstrom": 2.031, "share_of_its_oxygens_on_Si": 0.56, "share_of_its_oxygens_on_Hf": 0.56}, "Sr": {"effective_coordination_number": 5.45, "oxygen_bond_angstrom": 2.551, "share_of_its_oxygens_on_Si": 0.39, "share_of_its_oxygens_on_Hf": 0.79}}, "Si_O_Si_bridges": 41, "oxygens_on_one_Si": 14, "O_O_bonds": 0}, "structure_from_the_learned_potentials": {"cell_angstrom": [10.5, 10.5, 29.0], "elements": "O O O O O Si O Si O O O O Si O Si O Si O Si O O O O Si O Si Si Si O Si O O O Si O Si Si O Si Si O O Si O O Si O Si O O O O O O O Si Si O O O O Si O O O O O O Si O O Si O O O O Hf O Hf Hf Hf Hf O O O O O O O Hf O O O O O O Hf O Hf Hf O O O O O O Hf O O O O Hf O Hf O O O Hf O Hf O O O O Hf O O O O O Hf Hf Hf O O Hf Hf O O Hf O Hf Hf Hf Sr Sr Mg O O Sr O O Sr Sr O O O Mg O Sr", "tags": "1110100010101001100111111110100100011111110100100011001110100000010000101121112222212122212111212212111121221121212122222211221222121111121121121111111111111111", "positions_angstrom": [[3.491, 2.384, 9.6], [2.436, 7.721, 9.96], [4.837, 6.906, 11.38], [7.817, 4.798, 8.076], [8.575, 4.762, 12.464], [1.522, 1.25, 6.325], [5.402, 3.393, 7.819], [4.64, 0.647, 6.456], [4.517, 1.485, 13.411], [2.52, 8.545, 5.505], [4.467, 5.039, 9.779], [1.077, 5.396, 6.806], [4.151, 0.885, 9.389], [9.558, 6.74, 8.037], [8.636, 4.002, 6.92], [9.614, 1.146, 12.246], [4.803, 8.162, 12.567], [3.071, 0.876, 6.211], [10.462, 2.067, 8.679], [6.155, 5.195, 17.562], [4.747, 3.995, 15.021], [7.104, 6.273, 9.82], [3.823, 9.528, 12.301], [9.346, 6.013, 11.761], [9.365, 1.148, 9.452], [0.448, 6.58, 13.981], [6.142, 3.619, 17.863], [1.106, 8.886, 6.222], [6.174, 4.548, 11.658], [4.436, 5.568, 5.824], [0.708, 10.421, 5.762], [0.831, 2.694, 9.942], [4.964, 9.688, 5.823], [10.241, 6.297, 6.618], [1.336, 2.779, 5.72], [7.894, 8.903, 12.131], [7.418, 3.625, 12.199], [7.745, 2.474, 11.061], [4.052, 0.668, 12.131], [8.664, 1.108, 10.928], [7.219, 2.788, 13.59], [0.339, 6.231, 12.346], [2.011, 4.146, 6.352], [0.912, 8.116, 14.112], [1.316, 8.785, 7.849], [4.153, 4.334, 8.304], [2.468, 4.122, 11.441], [5.995, 3.208, 6.295], [0.04, 7.7, 5.84], [4.352, 5.691, 7.445], [9.581, 5.481, 10.232], [9.368, 6.616, 14.499], [7.597, 3.036, 6.189], [9.241, 5.176, 5.95], [2.976, 10.263, 9.372], [2.282, 2.722, 10.688], [5.773, 5.736, 10.609], [9.753, 3.099, 7.661], [6.816, 0.541, 14.915], [5.626, 4.54, 5.43], [3.855, 8.33, 7.744], [4.02, 8.399, 6.114], [4.667, 7.1, 5.378], [5.421, 1.825, 5.691], [1.115, 1.322, 7.87], [4.982, 0.744, 10.786], [2.792, 3.655, 7.705], [5.012, 0.698, 8.041], [2.661, 8.774, 8.766], [3.067, 4.83, 5.31], [7.968, 10.107, 11.012], [8.626, 5.834, 9.006], [10.477, 8.199, 16.708], [2.421, 0.444, 19.965], [2.339, 2.004, 23.689], [7.494, 0.052, 17.81], [6.055, 9.931, 16.524], [8.746, 9.446, 13.415], [7.589, 8.401, 23.262], [2.337, 5.815, 22.166], [0.588, 8.402, 23.264], [0.589, 3.151, 23.264], [7.589, 6.928, 21.874], [6.738, 7.828, 19.15], [0.588, 9.653, 21.679], [9.249, 0.702, 19.881], [0.589, 1.68, 21.874], [5.84, 7.256, 23.688], [0.589, 4.403, 21.681], [10.28, 7.134, 18.37], [9.336, 9.695, 23.635], [6.005, 0.176, 20.034], [7.184, 8.401, 15.771], [2.265, 3.074, 19.27], [9.337, 2.004, 23.688], [2.165, 2.561, 16.505], [4.089, 8.401, 23.265], [7.587, 1.678, 21.874], [3.051, 1.716, 18.047], [5.838, 5.815, 22.166], [9.465, 0.028, 15.609], [1.62, 0.42, 14.655], [5.596, 5.663, 20.078], [6.846, 2.68, 16.723], [2.338, 7.254, 23.69], [4.629, 8.647, 17.0], [5.837, 0.566, 22.163], [9.338, 7.254, 23.689], [7.357, 3.525, 19.012], [2.373, 5.627, 20.054], [4.086, 4.401, 21.683], [0.779, 9.926, 19.444], [7.588, 9.652, 21.678], [0.596, 1.322, 16.036], [4.086, 9.651, 21.68], [1.433, 0.276, 17.627], [2.336, 9.696, 23.638], [2.338, 0.566, 22.164], [0.589, 6.929, 21.875], [9.338, 0.566, 22.163], [5.838, 2.005, 23.688], [5.838, 4.447, 23.64], [9.505, 8.677, 19.454], [9.432, 5.698, 19.963], [7.588, 3.15, 23.264], [4.088, 1.679, 21.875], [4.711, 3.096, 18.411], [4.088, 6.928, 21.878], [7.586, 4.402, 21.681], [2.335, 4.446, 23.641], [7.403, 5.891, 19.181], [9.338, 5.815, 22.165], [7.576, 9.51, 19.637], [6.344, 8.685, 12.513], [9.875, 2.463, 17.595], [8.318, 1.821, 18.466], [8.621, 1.112, 14.109], [9.338, 4.444, 23.637], [0.673, 5.372, 17.871], [9.096, 8.48, 15.33], [5.839, 9.696, 23.637], [0.905, 4.445, 19.569], [5.545, 2.238, 15.04], [4.088, 3.15, 23.265], [2.332, 8.854, 16.005], [2.547, 3.532, 14.103], [4.006, 4.412, 19.768], [4.613, 1.012, 16.512], [1.229, 5.418, 14.725], [5.53, 6.492, 15.663], [4.288, 7.541, 13.912], [9.908, 2.471, 14.79], [9.653, 4.597, 16.082], [1.064, 9.921, 12.567], [8.569, 6.376, 17.562], [8.583, 7.47, 11.724], [2.546, 1.405, 11.745], [2.818, 6.025, 10.781], [1.601, 8.244, 18.921], [4.181, 8.236, 19.595]]}, "structure_after_r2SCAN": {"cell_angstrom": [10.5, 10.5, 29.0], "elements": "O O O O O Si O Si O O O O Si O Si O Si O Si O O O O Si O Si Si Si O Si O O O Si O Si Si O Si Si O O Si O O Si O Si O O O O O O O Si Si O O O O Si O O O O O O Si O O Si O O O O Hf O Hf Hf Hf Hf O O O O O O O Hf O O O O O O Hf O Hf Hf O O O O O O Hf O O O O Hf O Hf O O O Hf O Hf O O O O Hf O O O O O Hf Hf Hf O O Hf Hf O O Hf O Hf Hf Hf Sr Sr Mg O O Sr O O Sr Sr O O O Mg O Sr", "tags": "1110100010101001100111111110100100011111110100100011001110100000010000101121112222212122212111212212111121221121212122222211221222121111121121121111111111111111", "positions_angstrom": [[3.508, 2.36, 9.552], [2.441, 7.741, 9.977], [4.957, 6.863, 11.387], [7.817, 4.798, 8.076], [8.794, 4.738, 12.396], [1.522, 1.25, 6.325], [5.402, 3.393, 7.819], [4.64, 0.647, 6.456], [4.857, 1.467, 13.343], [2.52, 8.545, 5.505], [4.536, 4.999, 9.777], [1.077, 5.396, 6.806], [4.175, 0.873, 9.389], [9.558, 6.74, 8.037], [8.636, 4.002, 6.92], [9.831, 1.082, 12.086], [5.067, 8.117, 12.536], [3.071, 0.876, 6.211], [10.462, 2.067, 8.679], [7.089, 5.155, 17.2], [5.282, 3.93, 14.918], [7.163, 6.287, 9.82], [4.133, 9.503, 12.274], [9.599, 5.935, 11.641], [9.39, 1.068, 9.348], [0.917, 6.481, 13.69], [6.92, 3.593, 17.573], [1.106, 8.886, 6.222], [6.353, 4.494, 11.62], [4.436, 5.568, 5.824], [0.708, 10.421, 5.762], [0.861, 2.623, 9.967], [4.964, 9.688, 5.823], [10.241, 6.297, 6.618], [1.336, 2.779, 5.72], [8.179, 8.806, 12.071], [7.644, 3.59, 12.121], [7.913, 2.447, 10.963], [4.271, 0.653, 12.118], [8.777, 1.046, 10.858], [7.57, 2.716, 13.49], [0.678, 6.107, 12.041], [2.011, 4.146, 6.352], [1.494, 7.968, 13.713], [1.316, 8.785, 7.849], [4.153, 4.334, 8.304], [2.554, 4.07, 11.404], [5.995, 3.208, 6.295], [0.04, 7.7, 5.84], [4.352, 5.691, 7.445], [9.658, 5.343, 10.116], [9.861, 6.558, 14.233], [7.597, 3.036, 6.189], [9.241, 5.176, 5.95], [2.991, 10.254, 9.387], [2.341, 2.67, 10.684], [5.839, 5.682, 10.601], [9.753, 3.099, 7.661], [7.258, 0.412, 14.747], [5.626, 4.54, 5.43], [3.855, 8.33, 7.744], [4.02, 8.399, 6.114], [4.667, 7.1, 5.378], [5.421, 1.825, 5.691], [1.115, 1.322, 7.87], [5.105, 0.752, 10.711], [2.792, 3.655, 7.705], [5.012, 0.698, 8.041], [2.661, 8.774, 8.766], [3.067, 4.83, 5.31], [8.092, 10.05, 10.992], [8.626, 5.834, 9.006], [11.277, 8.15, 16.354], [3.322, 0.424, 19.622], [3.308, 2.024, 23.405], [8.356, -0.131, 17.532], [6.718, 9.828, 16.421], [9.128, 9.304, 13.286], [8.557, 8.421, 22.978], [3.306, 5.835, 21.883], [1.557, 8.422, 22.981], [1.557, 3.171, 22.98], [8.557, 6.948, 21.59], [7.519, 7.818, 18.896], [1.556, 9.673, 21.396], [10.216, 0.61, 19.65], [1.558, 1.7, 21.591], [6.808, 7.276, 23.404], [1.558, 4.423, 21.398], [11.191, 7.124, 18.035], [10.305, 9.715, 23.352], [7.268, 0.511, 19.693], [7.725, 8.287, 15.606], [3.054, 3.071, 19.05], [10.306, 2.024, 23.404], [2.712, 2.489, 16.266], [5.058, 8.421, 22.982], [8.556, 1.698, 21.59], [3.702, 1.655, 17.799], [6.806, 5.835, 21.882], [10.047, -0.115, 15.339], [2.131, 0.349, 14.399], [6.496, 5.643, 19.768], [7.493, 2.557, 16.462], [3.306, 7.274, 23.407], [5.274, 8.548, 16.846], [6.806, 0.586, 21.88], [10.307, 7.274, 23.406], [8.116, 3.525, 18.734], [3.327, 5.681, 19.738], [5.055, 4.421, 21.399], [1.608, 9.913, 19.212], [8.556, 9.672, 21.394], [1.134, 1.233, 15.843], [5.055, 9.671, 21.397], [2.085, 0.238, 17.393], [3.304, 9.716, 23.355], [3.306, 0.586, 21.881], [1.557, 6.949, 21.591], [10.307, 0.586, 21.879], [6.807, 2.025, 23.405], [6.806, 4.467, 23.357], [10.378, 8.607, 19.187], [10.334, 5.7, 19.65], [8.557, 3.17, 22.981], [5.057, 1.699, 21.592], [5.454, 3.145, 18.087], [5.056, 6.948, 21.594], [8.554, 4.422, 21.397], [3.304, 4.466, 23.357], [8.27, 5.87, 18.856], [10.307, 5.835, 21.882], [8.517, 9.391, 19.38], [6.649, 8.493, 12.472], [10.402, 2.277, 17.366], [8.918, 1.668, 18.443], [9.064, 1.039, 14.01], [10.306, 4.464, 23.354], [1.495, 5.324, 17.55], [9.646, 8.345, 15.222], [6.807, 9.716, 23.354], [1.804, 4.514, 19.304], [6.025, 2.16, 14.944], [5.057, 3.17, 22.982], [3.043, 8.852, 15.583], [3.072, 3.442, 13.972], [4.89, 4.37, 19.509], [5.194, 0.9, 16.444], [1.666, 5.288, 14.401], [6.046, 6.431, 15.48], [4.608, 7.56, 13.933], [10.396, 2.376, 14.606], [10.256, 4.472, 15.928], [1.307, 9.858, 12.363], [9.388, 6.508, 17.244], [8.898, 7.417, 11.55], [2.753, 1.389, 11.745], [2.604, 6.021, 10.877], [2.412, 8.217, 18.621], [4.88, 7.999, 19.271]]}, "run_times": ["melt and quench of 2 cells with the learned potential PET-MAD, 64 runs (160 atoms): 2,063 to 6,401 s each on 4 vCPUs (AMD EPYC, Intel Xeon).", "r²SCAN relaxation, 127 runs (160 atoms): 87 to 799 s each on 16 vCPUs (AMD EPYC, Intel Xeon).", "HSE06 single point, 4 runs (160 atoms): 402 to 529 s each on 16 vCPUs (AMD EPYC)."]}